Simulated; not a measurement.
{"material": "WB₂ on diamond(001)", "family": "contacts to diamond", "design": {"semiconductor": "diamond", "face": "(001)", "contact": "WB2", "termination": null}, "name": "WB₂ on diamond(001)", "semiconductor": "diamond", "semiconductor_face": "(001)", "contact": "WB2", "contact_structure": "relaxed from COD 1510852", "contact_space_group": "P6_3/mmc", "spin": "none, so any magnetic order is left out", "terminating_element": null, "segregated_element": null, "method": "Periodic cells of alternating semiconductor and contact, each with two interfaces and its own orientation of the contact, which takes the strain. The learned potential PET-MAD chose each cell's endings and arrangement. Our DFT code then relaxed all but the semiconductor's middle in r²SCAN (PAW, 480 eV). A barrier joins r²SCAN's Fermi level to the bulk's HSE06 band edges through the electrostatic potential in that middle, with spin–orbit coupling in the valence edge. It and the interface energy are means of the cell's two interfaces. The interface energy is against the bulk semiconductor and the strained contact, whose strain energy is the learned potential's, at the chemical potentials given, which are in the middle of any range that is left free, and against the pure element for any added atoms. That with no reservoir has each cell at the potentials that favour it least, of those that the two crystals allow. A relaxation has settled once its forces are under 0.12 eV/Å and the next step promises under 0.03 eV, or once they are under 0.35 eV/Å and two steps have gained under 0.03 eV.", "check_against_measurements": {"summary": "This method failed its comparison with measurements on such contacts. Against published hole barriers of 38 contacts on bare or terminated diamond, it was 0.62 eV off (root mean square), and 0.31 eV too high on average. The difference between two contacts or terminations was 0.66 eV off, which ties with the 0.67 eV of predicting none. Compounds and interface energies are unchecked. That comparison came before terminated faces were made to keep their order, and a rerun of most of those cases was no better. The calculated gap is 5.30 eV, against a measured 5.47 (as quoted by Baumann and Nemanich, Journal of Applied Physics 83, 2072, 1998). So these values are this method's, and aren't known to be a real contact's.", "properties": {}}, "notes": ["with one cell, the barrier is that of the arrangement found, and another search could give a different one", "every interface is clean and at 0 K; the search lets the outer 3 to 4 Å of each crystal mix, which for a reactive metal can take up most or all of the contact, as that may be only 11 Å thick", "the search is short and can miss the lowest arrangement, and the barriers have no image lowering or band bending", "the k-mesh is shifted to leave out the zone's centre, so states at a band's very edge aren't sampled; a negative barrier means that the Fermi level lies in the band, and its size is rough", "VASP supplied the band edges' small steps from the k-mesh to the true extrema, and the spin–orbit shift"], "caution": "Some of these results are doubtful; see the notes after them.", "electron_barrier_eV": 4.89, "hole_barrier_eV": 0.4, "hse06_band_gap_eV": 5.3, "interface_energy_J_per_m2": 3.1, "interface_energy_with_no_reservoir_J_per_m2": 3.41, "values_are": "means over the cells", "cells_without_a_result": 0, "barrier_standard_error_eV": 0.14, "barrier_standard_error_is": "from the 0.14 eV by which such a contact's cells usually scatter", "chemical_potentials_against_the_elements_eV": {"C": 0.0, "W": -0.5, "B": -0.25}, "cells": [{"contact_face": "(0001)", "contact_strains_percent": [0.4, -3.4], "area_angstrom2": 38.0, "formula": "C120B66W30", "electron_barrier_eV": 4.89, "hole_barrier_eV": 0.4, "interface_energy_J_per_m2": 3.1, "rough_electron_barriers_at_the_semiconductors_upper_and_lower_faces_from_the_field_in_its_middle_eV": [4.99, 4.79], "k_mesh": [6, 4, 1], "largest_force_eV_per_angstrom": 0.233, "relaxation_settled": true, "thickest_mixed_layer_angstrom": 0.0, "contact_atoms": 96, "contact_atoms_over_3.6_angstrom_from_the_semiconductors": 70, "structure_from_the_learned_potential": {"lattice_angstrom": [[-5.035, 0.0, 0.0], [-2.518, -7.553, 0.0], [1.724, 0.761, 40.85]], "species": ["B", "B", "B", "B", "B", "W", "W", "W", "W", "W", "B", "B", "B", "B", "B", "B", "B", "B", "C", "C", "C", "C", "C", "C", "C", "C", "C", "C", "C", "C", "C", "C", "C", "C", "C", "C", "C", "C", "C", "C", "C", "C", "C", "C", "C", "C", "C", "C", "C", "C", "C", "C", "C", "C", "C", "C", "C", "C", "C", "C", "C", "C", "C", "C", "C", "C", "C", "C", "C", "C", "C", "C", "C", "C", "C", "C", "C", "C", "C", "C", "C", "C", "C", "C", "C", "C", "C", "C", "C", "C", "C", "C", "C", "C", "C", "C", "C", "C", "C", "C", "C", "C", "C", "C", "C", "C", "C", "C", "C", "C", "C", "C", "C", "C", "C", "C", "C", "C", "C", "C", "C", "C", "C", "C", "C", "C", "C", "C", "C", "C", "C", "C", "C", "C", "C", "C", "C", "C", "B", "B", "B", "B", "B", "B", "B", "B", "W", "W", "W", "W", "W", "B", "B", "B", "B", "B", "B", "B", "B", "B", "B", "W", "W", "W", "W", "W", "B", "B", "B", "B", "B", "B", "B", "B", "B", "B", "W", "W", "W", "W", "W", "B", "B", "B", "B", "B", "B", "B", "B", "B", "B", "W", "W", "W", "W", "W", "B", "B", "B", "B", "B", "B", "B", "B", "B", "B", "W", "W", "W", "W", "W", "B", "B", "B", "B", "B"], "cartesian_positions_angstrom": [[-5.489, -6.536, -14.389], [-5.489, -3.534, -14.39], [-0.46, -0.508, -14.368], [-2.977, -2.007, -14.369], [-2.968, -5.035, -14.376], [-6.296, -5.033, -12.826], [-3.773, -3.51, -12.816], [-3.774, -6.557, -12.812], [-3.778, -0.475, -12.775], [-1.26, -2.038, -12.774], [-5.391, -3.701, -11.214], [-5.39, -6.367, -11.209], [-2.166, -6.362, -11.194], [-2.884, -2.052, -11.196], [-0.366, -0.463, -11.198], [-2.165, -3.706, -11.193], [-4.671, -2.064, -11.179], [-2.151, -0.452, -11.178], [-5.033, -1.264, -9.834], [-2.513, -1.254, -9.828], [-5.07, -4.207, -9.713], [-5.072, -5.852, -9.703], [-2.472, -5.848, -9.705], [-2.478, -4.21, -9.704], [-3.774, -1.182, -8.981], [-1.252, -1.326, -8.978], [-3.77, -6.183, -8.922], [-3.769, -3.869, -8.921], [-6.293, -6.17, -8.827], [-6.292, -3.889, -8.832], [-3.776, -2.528, -8.075], [-3.768, -7.53, -8.083], [-1.26, -2.56, -8.043], [-6.288, -7.5, -8.044], [-3.762, -5.026, -7.916], [-6.293, -5.028, -7.863], [-5.034, -2.527, -7.152], [-2.517, -2.534, -7.153], [-5.025, -7.549, -7.159], [-2.514, -7.539, -7.152], [-2.521, -5.03, -7.033], [-5.018, -5.034, -7.046], [-2.511, -1.261, -6.268], [-5.037, -1.256, -6.261], [-5.023, -6.316, -6.213], [-2.522, -6.305, -6.206], [-2.52, -3.762, -6.2], [-5.027, -3.762, -6.204], [-1.258, -1.262, -5.359], [-3.771, -1.258, -5.368], [-1.257, -3.767, -5.323], [-3.774, -6.312, -5.318], [-6.291, -6.307, -5.326], [-3.773, -3.755, -5.321], [-1.254, -2.513, -4.452], [-3.78, -2.504, -4.448], [-6.297, -5.036, -4.444], [-3.774, -5.033, -4.444], [-6.29, -7.563, -4.454], [-1.263, -0.009, -4.448], [-5.036, -5.036, -3.561], [-5.036, -2.518, -3.561], [-2.518, -5.036, -3.561], [-2.518, -2.518, -3.561], [-2.518, 0.0, -3.561], [0.0, 0.0, -3.561], [-5.036, -3.777, -2.67], [-5.036, -1.259, -2.67], [-2.518, -3.777, -2.67], [-2.518, -1.259, -2.67], [-5.036, -6.294, -2.67], [-2.518, -6.294, -2.67], [-3.777, -6.294, -1.78], [-3.777, -3.777, -1.78], [-6.294, -6.294, -1.78], [-6.294, -3.777, -1.78], [-1.259, -1.259, -1.78], [-3.777, -1.259, -1.78], [-3.777, -5.036, -0.89], [-3.777, -2.518, -0.89], [-6.294, -5.036, -0.89], [-1.259, -2.518, -0.89], [-1.259, 0.0, -0.89], [-3.777, 0.0, -0.89], [-2.518, -7.553, 0.0], [-2.518, -5.036, 0.0], [-5.036, -7.553, 0.0], [-5.036, -5.036, 0.0], [-5.036, -2.518, 0.0], [-2.518, -2.518, 0.0], [-2.518, -6.294, 0.89], [-2.518, -3.777, 0.89], [-5.036, -6.294, 0.89], [-5.036, -3.777, 0.89], [-5.036, -1.259, 0.89], [-2.518, -1.259, 0.89], [-3.777, -1.259, 1.78], [-6.294, -6.294, 1.78], [-1.259, -1.259, 1.78], [-3.777, -6.294, 1.78], [-3.777, -3.777, 1.78], [-1.259, -3.777, 1.78], [-6.294, -7.553, 2.67], [-6.294, -5.036, 2.67], [-3.777, -7.553, 2.67], [-3.777, -5.036, 2.67], [-3.777, -2.518, 2.67], [-1.259, -2.518, 2.67], [-2.518, -2.518, 3.561], [-5.036, -7.553, 3.561], [-5.036, -2.518, 3.561], [-2.518, -7.553, 3.561], [-2.518, -5.036, 3.561], [-5.036, -5.036, 3.561], [-2.527, -1.259, 4.384], [-5.037, -1.259, 4.392], [-5.038, -6.31, 4.478], [-2.518, -6.299, 4.48], [-2.519, -3.765, 4.478], [-5.033, -3.77, 4.484], [-1.268, -1.259, 5.21], [-3.778, -1.259, 5.255], [-3.773, -6.328, 5.376], [-1.265, -3.738, 5.376], [-3.774, -3.766, 5.402], [-6.295, -6.304, 5.406], [-1.264, -2.404, 6.176], [-1.266, -0.112, 6.174], [-3.775, -2.429, 6.255], [-3.775, -0.094, 6.261], [-6.294, -4.968, 6.306], [-3.783, -5.098, 6.311], [-5.069, -2.089, 7.036], [-2.482, -0.444, 7.058], [-2.488, -2.089, 7.049], [-5.073, -0.439, 7.048], [-2.517, -5.035, 7.163], [-5.042, -5.031, 7.17], [-2.88, -4.227, 8.516], [-5.396, -5.834, 8.518], [-4.666, -4.235, 8.537], [-5.385, -2.58, 8.535], [-2.15, -5.825, 8.536], [-2.869, -7.48, 8.539], [-4.682, -7.473, 8.555], [-2.166, -2.59, 8.555], [-6.292, -4.248, 10.117], [-3.774, -5.808, 10.117], [-3.78, -2.778, 10.158], [-6.297, -7.28, 10.159], [-1.259, -1.254, 10.17], [-4.585, -1.254, 11.715], [-4.575, -4.28, 11.71], [-2.057, -5.779, 11.71], [-2.065, -2.756, 11.73], [-4.582, -7.303, 11.73], [-3.764, -2.766, 12.379], [-6.279, -4.273, 12.364], [-3.761, -5.788, 12.365], [-6.281, -7.296, 12.379], [-1.245, -1.254, 12.395], [-4.583, -1.253, 13.956], [-2.066, -2.767, 13.947], [-4.584, -4.277, 13.939], [-2.066, -5.782, 13.939], [-4.583, -7.292, 13.947], [-3.735, -2.764, 15.57], [-6.253, -4.274, 15.569], [-3.735, -5.783, 15.569], [-6.252, -7.293, 15.57], [-1.217, -1.252, 15.573], [-5.424, -2.764, 15.569], [-2.906, -4.275, 15.568], [-5.424, -5.783, 15.568], [-2.906, -7.294, 15.569], [-2.905, -1.252, 15.572], [-4.584, -1.252, 17.198], [-2.066, -2.763, 17.198], [-4.584, -4.273, 17.197], [-2.066, -5.784, 17.197], [-4.584, -7.294, 17.198], [-3.763, -2.764, 18.769], [-6.28, -4.274, 18.769], [-3.763, -5.785, 18.769], [-6.28, -7.296, 18.77], [-1.245, -1.253, 18.77], [-4.584, -1.254, 19.421], [-2.066, -2.765, 19.421], [-4.584, -4.275, 19.421], [-2.066, -5.786, 19.421], [-4.584, -7.297, 19.421], [-3.763, -2.763, 20.994], [-6.281, -4.274, 20.993], [-3.763, -5.786, 20.993], [-6.28, -7.296, 20.995], [-1.245, -1.253, 20.995], [-5.439, -2.761, 22.622], [-2.921, -4.273, 22.62], [-5.439, -5.785, 22.622], [-2.92, -7.296, 22.624], [-2.921, -1.251, 22.624], [-4.61, -1.251, 22.623], [-2.092, -2.76, 22.621], [-4.61, -4.273, 22.618], [-2.092, -5.785, 22.621], [-4.61, -7.294, 22.623], [-3.764, -2.758, 24.244], [-6.281, -4.272, 24.236], [-3.764, -5.786, 24.245], [-6.281, -7.296, 24.254], [-1.246, -1.248, 24.254], [-4.585, -1.254, 25.826], [-2.065, -2.762, 25.812], [-4.584, -4.273, 25.795], [-2.066, -5.784, 25.814], [-4.586, -7.292, 25.827]]}, "structure_relaxed_in_r2scan": {"lattice_angstrom": [[-5.035, 0.0, 0.0], [-2.518, -7.553, 0.0], [1.727, 0.749, 40.88]], "species": ["B", "B", "B", "B", "B", "W", "W", "W", "W", "W", "B", "B", "B", "B", "B", "B", "B", "B", "C", "C", "C", "C", "C", "C", "C", "C", "C", "C", "C", "C", "C", "C", "C", "C", "C", "C", "C", "C", "C", "C", "C", "C", "C", "C", "C", "C", "C", "C", "C", "C", "C", "C", "C", "C", "C", "C", "C", "C", "C", "C", "C", "C", "C", "C", "C", "C", "C", "C", "C", "C", "C", "C", "C", "C", "C", "C", "C", "C", "C", "C", "C", "C", "C", "C", "C", "C", "C", "C", "C", "C", "C", "C", "C", "C", "C", "C", "C", "C", "C", "C", "C", "C", "C", "C", "C", "C", "C", "C", "C", "C", "C", "C", "C", "C", "C", "C", "C", "C", "C", "C", "C", "C", "C", "C", "C", "C", "C", "C", "C", "C", "C", "C", "C", "C", "C", "C", "C", "C", "B", "B", "B", "B", "B", "B", "B", "B", "W", "W", "W", "W", "W", "B", "B", "B", "B", "B", "B", "B", "B", "B", "B", "W", "W", "W", "W", "W", "B", "B", "B", "B", "B", "B", "B", "B", "B", "B", "W", "W", "W", "W", "W", "B", "B", "B", "B", "B", "B", "B", "B", "B", "B", "W", "W", "W", "W", "W", "B", "B", "B", "B", "B", "B", "B", "B", "B", "B", "W", "W", "W", "W", "W", "B", "B", "B", "B", "B"], "cartesian_positions_angstrom": [[-5.491, -6.548, -14.407], [-5.488, -3.526, -14.407], [-0.463, -0.508, -14.387], [-2.982, -2.013, -14.389], [-2.983, -5.037, -14.401], [-6.32, -5.035, -12.843], [-3.772, -3.509, -12.83], [-3.774, -6.563, -12.83], [-3.775, -0.517, -12.775], [-1.26, -2.007, -12.773], [-5.383, -3.682, -11.209], [-5.383, -6.389, -11.211], [-2.162, -6.405, -11.194], [-2.887, -2.05, -11.178], [-0.37, -0.472, -11.182], [-2.16, -3.67, -11.194], [-4.658, -2.062, -11.172], [-2.141, -0.456, -11.172], [-5.034, -1.26, -9.821], [-2.516, -1.26, -9.82], [-5.066, -4.212, -9.71], [-5.063, -5.851, -9.715], [-2.491, -5.859, -9.707], [-2.488, -4.225, -9.71], [-3.775, -1.191, -8.972], [-1.254, -1.324, -8.97], [-3.78, -6.212, -8.924], [-3.774, -3.87, -8.924], [-6.291, -6.183, -8.843], [-6.297, -3.888, -8.841], [-3.774, -2.533, -8.089], [-3.776, -7.542, -8.077], [-1.259, -2.561, -8.053], [-6.296, -7.509, -8.051], [-3.782, -5.041, -7.922], [-6.298, -5.036, -7.872], [-5.027, -2.53, -7.167], [-2.523, -2.53, -7.163], [-5.032, -7.54, -7.159], [-2.521, -7.544, -7.156], [-2.53, -5.035, -7.049], [-5.033, -5.032, -7.048], [-2.517, -1.26, -6.272], [-5.037, -1.264, -6.271], [-5.028, -6.303, -6.213], [-2.531, -6.306, -6.212], [-2.527, -3.764, -6.213], [-5.024, -3.761, -6.212], [-1.259, -1.261, -5.363], [-3.777, -1.255, -5.368], [-1.258, -3.766, -5.337], [-3.78, -6.305, -5.324], [-6.297, -6.31, -5.337], [-3.775, -3.758, -5.324], [-1.259, -2.516, -4.455], [-3.777, -2.505, -4.451], [-6.294, -5.038, -4.453], [-3.777, -5.032, -4.445], [-6.294, -7.559, -4.454], [-1.259, -0.006, -4.452], [-5.036, -5.036, -3.561], [-5.036, -2.518, -3.561], [-2.518, -5.036, -3.561], [-2.518, -2.518, -3.561], [-2.518, 0.0, -3.561], [0.0, 0.0, -3.561], [-5.036, -3.777, -2.67], [-5.036, -1.259, -2.67], [-2.518, -3.777, -2.67], [-2.518, -1.259, -2.67], [-5.036, -6.294, -2.67], [-2.518, -6.294, -2.67], [-3.777, -6.294, -1.78], [-3.777, -3.777, -1.78], [-6.294, -6.294, -1.78], [-6.294, -3.777, -1.78], [-1.259, -1.259, -1.78], [-3.777, -1.259, -1.78], [-3.777, -5.036, -0.89], [-3.777, -2.518, -0.89], [-6.294, -5.036, -0.89], [-1.259, -2.518, -0.89], [-1.259, 0.0, -0.89], [-3.777, 0.0, -0.89], [-2.518, -7.553, 0.0], [-2.518, -5.036, 0.0], [-5.036, -7.553, 0.0], [-5.036, -5.036, 0.0], [-5.036, -2.518, 0.0], [-2.518, -2.518, 0.0], [-2.518, -6.294, 0.89], [-2.518, -3.777, 0.89], [-5.036, -6.294, 0.89], [-5.036, -3.777, 0.89], [-5.036, -1.259, 0.89], [-2.518, -1.259, 0.89], [-3.777, -1.259, 1.78], [-6.294, -6.294, 1.78], [-1.259, -1.259, 1.78], [-3.777, -6.294, 1.78], [-3.777, -3.777, 1.78], [-1.259, -3.777, 1.78], [-6.294, -7.553, 2.67], [-6.294, -5.036, 2.67], [-3.777, -7.553, 2.67], [-3.777, -5.036, 2.67], [-3.777, -2.518, 2.67], [-1.259, -2.518, 2.67], [-2.518, -2.518, 3.561], [-5.036, -7.553, 3.561], [-5.036, -2.518, 3.561], [-2.518, -7.553, 3.561], [-2.518, -5.036, 3.561], [-5.036, -5.036, 3.561], [-2.521, -1.259, 4.396], [-5.027, -1.259, 4.397], [-5.04, -6.301, 4.481], [-2.518, -6.304, 4.481], [-2.521, -3.769, 4.481], [-5.033, -3.768, 4.48], [-1.257, -1.26, 5.215], [-3.774, -1.258, 5.265], [-3.779, -6.331, 5.377], [-1.259, -3.743, 5.376], [-3.777, -3.769, 5.405], [-6.297, -6.303, 5.403], [-1.261, -2.413, 6.174], [-1.257, -0.107, 6.176], [-3.779, -2.433, 6.259], [-3.781, -0.084, 6.26], [-6.295, -4.972, 6.3], [-3.778, -5.101, 6.301], [-5.068, -2.08, 7.046], [-2.488, -0.434, 7.046], [-2.489, -2.082, 7.047], [-5.066, -0.44, 7.048], [-2.517, -5.034, 7.152], [-5.036, -5.035, 7.153], [-2.894, -4.234, 8.505], [-5.411, -5.839, 8.504], [-4.665, -4.245, 8.511], [-5.393, -2.626, 8.532], [-2.147, -5.823, 8.514], [-2.873, -7.443, 8.533], [-4.687, -7.459, 8.547], [-2.169, -2.614, 8.546], [-6.293, -4.288, 10.108], [-3.777, -5.777, 10.11], [-3.78, -2.787, 10.166], [-6.296, -7.284, 10.167], [-1.233, -1.261, 10.179], [-4.569, -1.258, 11.736], [-4.57, -4.282, 11.724], [-2.054, -5.787, 11.723], [-2.064, -2.769, 11.743], [-4.579, -7.3, 11.743], [-3.764, -2.768, 12.35], [-6.282, -4.286, 12.351], [-3.763, -5.787, 12.35], [-6.281, -7.302, 12.352], [-1.239, -1.259, 12.374], [-4.592, -1.26, 13.978], [-2.061, -2.771, 13.939], [-4.584, -4.277, 13.939], [-2.067, -5.793, 13.934], [-4.574, -7.306, 13.942], [-3.734, -2.773, 15.579], [-6.251, -4.283, 15.58], [-3.734, -5.789, 15.578], [-6.252, -7.301, 15.577], [-1.215, -1.259, 15.598], [-5.418, -2.771, 15.576], [-2.902, -4.284, 15.571], [-5.419, -5.789, 15.564], [-2.902, -7.302, 15.58], [-2.903, -1.26, 15.572], [-4.568, -1.266, 17.217], [-2.064, -2.772, 17.206], [-4.582, -4.284, 17.219], [-2.064, -5.8, 17.206], [-4.58, -7.302, 17.21], [-3.768, -2.77, 18.789], [-6.282, -4.283, 18.79], [-3.765, -5.792, 18.788], [-6.284, -7.307, 18.793], [-1.247, -1.261, 18.795], [-4.578, -1.263, 19.426], [-2.056, -2.776, 19.426], [-4.578, -4.286, 19.42], [-2.058, -5.792, 19.422], [-4.577, -7.308, 19.428], [-3.76, -2.775, 21.009], [-6.292, -4.28, 20.998], [-3.763, -5.797, 21.006], [-6.278, -7.3, 21.009], [-1.243, -1.262, 20.997], [-5.442, -2.776, 22.64], [-2.922, -4.286, 22.644], [-5.44, -5.798, 22.635], [-2.923, -7.31, 22.651], [-2.922, -1.262, 22.644], [-4.609, -1.264, 22.635], [-2.091, -2.774, 22.636], [-4.61, -4.287, 22.618], [-2.09, -5.799, 22.638], [-4.608, -7.311, 22.637], [-3.764, -2.776, 24.276], [-6.268, -4.287, 24.238], [-3.769, -5.794, 24.273], [-6.276, -7.307, 24.282], [-1.241, -1.27, 24.276], [-4.578, -1.261, 25.864], [-2.061, -2.778, 25.866], [-4.586, -4.288, 25.842], [-2.061, -5.797, 25.864], [-4.579, -7.313, 25.865]]}}], "notes_on_the_results": {"notes": ["at hole barriers under 0.59 eV the Fermi level is inside r²SCAN's own valence band, whose holes may hold the barrier up", "the search could add or remove atoms at the chemical potentials given, as if from a reservoir, and the interface energy includes what that gained; had the two crystals been their only source, with pure elements left over, the same cells would give 3.41 J/m², or less if those elements reacted in turn"]}, "run_times": ["structure search with the learned potential PET-MAD, 3 runs (216 to 280 atoms): 1,998 to 2,257 s each on 16 vCPUs (AMD EPYC).", "r²SCAN relaxation in our DFT code (216 atoms): 1,574 s on 16 vCPUs (Intel Xeon).", "r²SCAN single point in our DFT code (216 atoms): 711 s on 16 vCPUs (AMD EPYC)."]}